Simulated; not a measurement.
{"material": "A free film of hexagonal (P-3m1) La2O3 with (01-11) faces, 6 layers of cations thick, in a 2×1 cell, at its crystal's own lattice, with 1 × (NH3 taken up) on each face of the cell", "series": ["A free film of hexagonal (P-3m1) La2O3 with (01-11) faces, 6 layers of cations thick, in a 2×1 cell, at its crystal's own lattice, with both faces ended alike. What changes is the ending.", "A free film of hexagonal (P-3m1) La2O3 with (01-11) faces, 6 layers of cations thick, in a 2×1 cell, at its crystal's own lattice, with n × (NH3 taken up) on each face of the cell. What changes is the number n."], "method": "Plane-wave PAW DFT in VASP 6.6.1, with static nuclei and a 600 eV cutoff, on a neutral periodic film of La24O36H6N2 with 14 Å of vacuum and a dipole correction. It was cut from the crystal's r²SCAN+rVV10 structure (indexed on a cell of 3.927, 3.927 and 6.079 Å at 90.0°, 90.0° and 120.0°), with a face of 7.855 × 7.237 Å at 74.3°. Energies are on a 1×2 k-mesh that is shifted off Γ. Levels are on a 2×2 one with Γ, which can miss a band's edge, and so are HSE06's energies, as differences from r²SCAN+rVV10's. One-shot HSE06 is HSE06's energy and levels on r²SCAN+rVV10's orbitals, without self-consistency. There is no vibrational energy, substrate or electrode. The learned potential PET-MAD, with an electrostatic term of ours, relaxed 483 arrangements of a face on 1 cut of the crystal, with the inside held, and then 48 whole films. With its steps, r²SCAN+rVV10 relaxed 4 structures, and this is the lowest that keeps the phase. The others ended +0.03, +0.06 and +0.15 eV from it. No larger cell was searched, and no other phase unless the film fell into it. Its cations were cut only as they can be in the face's smallest cell. Every atom was free, with no symmetry. The other functionals' values are single points on that structure and on its crystal's. By our own marks, a film keeps its phase if at most a twentieth of its middle layers' bonds break, as few are new, and as vectors they lie within 0.35 Å of the crystal's on average. A bond that moves by over 1.2 Å counts as broken.", "known_errors": ["r²SCAN+rVV10's adsorption energies of water, with no vibrations, against 10 heats measured on oxides' powders: 39% off on average (our mark is 25%), and 10 are too large in size; the changes between them are 59% off (mark 50%), and 26 of 33 go the right way. This missed our marks.", "r²SCAN+rVV10's adsorption energies of water and ammonia, with no vibrations, against 6 from thermal desorption off single faces of TiO2 and MgO: 24% off on average (our mark is 25%), and 5 are too large in size; the changes between them are 40% off (mark 50%), and 6 of 6 go the right way. This met our marks.", "r²SCAN+rVV10's surface energies with water, against 7 measured on powders: 62% off on average (our mark is 25%), and 0 are too large in size; the changes between them are 92% off (mark 50%), and 13 of 17 go the right way. This missed our marks.", "The crystals' ionisation energies in HSE06, one-shot or self-consistent, against 9 from photoemission on oxides and GaN: 7% off on average (our mark is 10%), and 3 are too large in size; the changes between them are 71% off (mark 50%), and 24 of 27 go the right way. This missed our marks.", "A search with twice the effort, from another seed, found a lower form, by over 0.02 J/m², in 3 of 34 films with an ending or moved ions that keep their phase. The largest gain was 0.09 J/m², or 8% of their mean surface energy.", "The records give the forms so found, but a film with no such start may have missed as much.", "With hydrogen on the faces, the levels depend on which of several nearly tied arrangements is lowest. In 33 of our first 94 watered films with several forms, those within 0.1 eV of each other differed by over 0.5 eV in the vacuum's step, and by up to 1.9 eV, or 30% of an ionisation energy.", "In PBEsol, Quantum ESPRESSO's energies for each area differ from VASP's by 1.1% on average, in 82 of our bare films.", "On average over the 28 of our bare La2O3 films that had both, one-shot HSE06 differs from self-consistent HSE06 by 0.1% in the energy for each area, +0.13 eV (+2.4%) in the ionisation energy and +0.15 eV (+3.5%) in the gap."], "thickness_at_the_crystal's_density_nm": 1.78, "r²SCAN+rVV10_phase": "Of the 96 bonds that its middle has as cut, it has broken 0, and it has made 0 new. As vectors they lie 0.08 Å from the crystal's. The coordination there is 5.9. So it keeps its phase.", "energies": {"about": "The film's energy over that of its crystal and the gases, for the area of its two faces, so it's their mean. The cell takes up 2 NH3, as free molecules at 0 K.", "surface_energy_J_per_m2": {"r²SCAN+rVV10": 0.679, "r²SCAN": 0.532, "PBEsol": 0.534, "LDA": 0.605, "one-shot HSE06": 0.461, "spread_as_percent_of_the_main_value": 32}, "the_compound's_usual_phase": "hexagonal (P-3m1)", "the_film's_energy_over_that_phase's_crystal_and_the_gases_meV_per_cation": {"r²SCAN+rVV10": 193.3, "r²SCAN": 151.4, "PBEsol": 151.9, "LDA": 172.3, "one-shot HSE06": 131.2}, "coverage": "1.83 × (NH3 taken up) per nm²", "energy_of_the_change_from_the_bare_film_eV": {"for": "each (NH3 taken up)", "r²SCAN+rVV10": -0.864, "r²SCAN": -0.749, "PBEsol": -0.638, "LDA": -0.854, "one-shot HSE06": -0.726, "methods_agree_on_the_sign": "yes"}}, "r²SCAN+rVV10_stress": {"about": "The film's stress beyond its crystal's, as the mean of its two faces. It's positive where a face would shrink, and x is along the cell's first axis.", "surface_stress_N_per_m": {"xx": 1.55, "yy": 0.98, "xy": 0.27}}, "levels_eV": {"the_top's_vacuum_over_the_bottom's": {"r²SCAN+rVV10": 0.0, "r²SCAN": 0.0, "PBEsol": 0.0, "LDA": 0.0}, "about_the_edges": "Against the vacuum beside each face. The film's own edges are its last filled and first empty levels, wherever in the film they lie. The crystal's edges are those of the bulk, placed by the mean potential at the middle layers' cations, so they leave out surface states and confinement.", "the_film's_own_edges": {"r²SCAN+rVV10": {"top": {"ionisation_energy": 4.8, "electron_affinity": 1.16}, "bottom": {"ionisation_energy": 4.8, "electron_affinity": 1.16}, "gap": 3.64}, "one-shot HSE06": {"top": {"ionisation_energy": 5.49, "electron_affinity": 0.98}, "bottom": {"ionisation_energy": 5.49, "electron_affinity": 0.98}, "gap": 4.5}}, "the_crystal's_edges": {"r²SCAN+rVV10": {"top": {"ionisation_energy": 5.17, "electron_affinity": 0.92}, "bottom": {"ionisation_energy": 5.17, "electron_affinity": 0.92}, "gap": 4.25}, "one-shot HSE06": {"top": {"ionisation_energy": 5.89, "electron_affinity": 0.39}, "bottom": {"ionisation_energy": 5.89, "electron_affinity": 0.39}, "gap": 5.5}}, "change_in_the_crystal's_ionisation_energy_from_the_bare_film_as_the_faces'_mean": {"r²SCAN+rVV10": -0.09, "one-shot HSE06": -0.08, "methods_agree_on_the_sign": "yes"}}, "r²SCAN+rVV10_structure": {"about": "Coordinations are Hoppe's effective ones, with their weighted bond lengths. An anion's charge is Bader's, with its hydrogens'. A face's anions are those down to 1.2 Å under its outer layer of cations.", "space_group_within_0.05_A": "P-1", "its_cut_leaves_two_like_faces": true, "the_crystal": {"coordination": 6.0, "bond_A": 2.45, "bader_charge_e": 2.08, "anions": ["4 O on 4 cations at 2.38 Å, -1.36 e", "2 O on 6 cations at 2.71 Å, -1.43 e"]}, "layers_of_cations_from_the_top": {"coordination": [5.6, 6.0, 5.9, 5.9, 6.0, 5.6], "bond_A": [2.45, 2.447, 2.448, 2.448, 2.447, 2.45], "bader_charge_e": [2.1, 2.08, 2.08, 2.08, 2.08, 2.1]}, "spacings_between_them_A": [2.942, 3.008, 2.956, 3.008, 2.942], "their_changes_from_the_crystal's_percent": [-0.9, 1.3, -0.4, 1.3, -0.9], "each_face's_anions_and_any_foreign_ones_inside": {"top": ["1 NH2 on 2 cations at 2.58 Å, -0.73 e", "1 O on 3 cations at 2.33 Å, -1.36 e", "3 O on 4 cations at 2.45 Å, -1.38 e", "1 O on 5 cations at 2.64 Å, -1.41 e", "1 OH on 3 cations at 2.59 Å, -0.78 e"], "bottom": ["1 NH2 on 2 cations at 2.58 Å, -0.73 e", "1 O on 3 cations at 2.33 Å, -1.36 e", "3 O on 4 cations at 2.45 Å, -1.38 e", "1 O on 5 cations at 2.64 Å, -1.41 e", "1 OH on 3 cations at 2.59 Å, -0.78 e"]}, "cell_A": [[7.855, 0.0, 0.0], [1.964, 6.965, 0.0], [0.0, 0.0, 34.0]], "fractional_positions": {"H": "0.2682 0.5621 0.7938; 0.4727 0.5685 0.7902; 0.4821 0.0929 0.7823; 0.7548 0.9629 0.2177; 0.7640 0.4874 0.2098; 0.9684 0.4938 0.2062", "N": "0.3622 0.5738 0.7740; 0.8745 0.4821 0.2260", "O": "0.4851 0.0554 0.7551; 0.9836 0.0445 0.7433; 0.0673 0.6227 0.7111; 0.6322 0.6096 0.7104; 0.2148 0.1932 0.6941; 0.6879 0.1871 0.6922; 0.2955 0.8172 0.6617; 0.7937 0.8289 0.6554; 0.9070 0.3774 0.6370; 0.4000 0.3916 0.6334; 0.0135 0.9671 0.6033; 0.5047 0.9649 0.6032; 0.6111 0.5670 0.5717; 0.1050 0.5708 0.5712; 0.7142 0.1436 0.5425; 0.2132 0.1501 0.5412; 0.3222 0.7155 0.5172; 0.8209 0.7146 0.5164; 0.4160 0.3412 0.4835; 0.9147 0.3403 0.4828; 0.0237 0.9056 0.4588; 0.5226 0.9122 0.4575; 0.1318 0.4850 0.4288; 0.6257 0.4889 0.4283; 0.7322 0.0909 0.3968; 0.2233 0.0887 0.3967; 0.8369 0.6642 0.3666; 0.3298 0.6785 0.3630; 0.4431 0.2268 0.3446; 0.9414 0.2386 0.3383; 0.5489 0.8686 0.3078; 0.0220 0.8626 0.3058; 0.6047 0.4461 0.2896; 0.1696 0.4331 0.2889; 0.2532 0.0113 0.2567; 0.7518 0.0003 0.2449", "La": "0.2633 0.8802 0.7294; 0.7842 0.8765 0.7229; 0.4091 0.3677 0.7123; 0.9110 0.3469 0.7092; 0.5854 0.6565 0.6394; 0.0869 0.6573 0.6390; 0.2213 0.1235 0.6262; 0.7176 0.1263 0.6231; 0.3962 0.4102 0.5514; 0.8995 0.4090 0.5502; 0.5314 0.8786 0.5363; 0.0297 0.8799 0.5361; 0.2072 0.1759 0.4639; 0.7055 0.1773 0.4637; 0.3373 0.6469 0.4498; 0.8407 0.6456 0.4486; 0.5193 0.9295 0.3768; 0.0156 0.9323 0.3738; 0.1500 0.3985 0.3610; 0.6514 0.3992 0.3606; 0.3258 0.7088 0.2908; 0.8277 0.6881 0.2877; 0.4527 0.1793 0.2771; 0.9734 0.1756 0.2706"}}, "run_times": ["a crystal's r²SCAN+rVV10 relaxation in VASP, with steps from PET-MAD (5 atoms): 461 s on 8 vCPUs (AMD EPYC).", "a search of the faces with the learned potential PET-MAD, 5 runs (30 to 68 atoms): 106 to 414 s each on 16 vCPUs (AMD EPYC, Intel Xeon).", "a film's r²SCAN+rVV10 relaxation in VASP, with steps from PET-MAD, 9 runs (30 to 68 atoms): 1,032 to 3,071 s each on 16 vCPUs (AMD EPYC, Intel Xeon).", "relaxations with the learned potential PET-MAD (68 atoms): 132 s on 8 vCPUs (Intel Xeon).", "a film's single points in VASP, in r²SCAN+rVV10, r²SCAN, PBEsol and the LDA, with Bader's charges by critic2, 2 runs (30 to 68 atoms): 619 to 2,317 s each on 16 vCPUs (AMD EPYC, Intel Xeon).", "a film's one-shot HSE06 single point in VASP, after one in r²SCAN+rVV10 (68 atoms): 2,193 s on 32 vCPUs (Intel Xeon).", "a crystal's single points in VASP, in r²SCAN+rVV10, r²SCAN, PBEsol and the LDA, with Bader's charges by critic2, 3 runs (5 to 10 atoms): 144 to 205 s each on 8 vCPUs (AMD EPYC, Intel Xeon).", "a crystal's one-shot HSE06 single point in VASP, after one in r²SCAN+rVV10, 3 runs (5 to 10 atoms): 117 to 277 s each on 8 vCPUs (AMD EPYC).", "a film's one-shot HSE06 single point in VASP, after one in r²SCAN+rVV10 (30 atoms): 943 s on 16 vCPUs (AMD EPYC).", "a film's HSE06 single point in VASP, after one in r²SCAN+rVV10 (30 atoms): 4,496 s on 32 vCPUs (AMD EPYC).", "a crystal's HSE06 single point in VASP, after one in r²SCAN+rVV10 (5 atoms): 1,237 s on 16 vCPUs (AMD EPYC).", "a molecule's r²SCAN+rVV10 relaxation in VASP, and its single points in the other functionals (4 atoms): 344 s on 16 vCPUs (Intel Xeon)."]}